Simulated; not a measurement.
{"formula": "Fr2KEuF6", "space_group": "Fm-3m", "property": "band gap", "method": {"name": "HSE06, without phonons or spin–orbit coupling", "program": "dft", "known_error": "We have no test on trivalent europium, whose empty 4f level may set the gap, and in our tests on three chalcogenides of divalent europium, whose gaps start from 4f levels, HSE06 was 1 to 1.5 eV narrower than the measured gap."}, "notes": ["The least direct gap is taken within one spin.", "Spin–orbit coupling, which is left out, splits a partly filled f shell, and may change this gap markedly.", "The remaining notes are on the crystal's structure and ground state.", "Nearly all the compounds of Fr from which the hull is built are copies of like elements' compounds, so a missing competing phase is likelier than usual.", "r²SCAN puts Eu's filled 4f levels too high, which narrows the gap of a compound of divalent Eu or closes it, and its volume can be 5% too small. It also binds trivalent Eu too weakly, by about 0.6 eV for each Eu atom beyond its usual error, in our test against measurement.", "r²SCAN can choose the wrong magnetic order, or give one to a crystal that really has none."], "caution": "The crystal's structure or ground state is in some doubt; see the notes after the results.", "values": {"band_gap_eV": 5.28, "gap_type": "indirect, but nearly direct", "valence_top_at": "Γ", "conduction_bottom_at": "L", "least_direct_gap_eV": 5.31, "least_direct_gap_at": "Γ", "band_gap_with_spin_orbit_eV": null}, "structure": {"cell": {"a": 9.594}, "sites": [["Fr", "8c", 0.25, 0.25, 0.25], ["K", "4a", 0, 0, 0], ["Eu", "4b", 0.5, 0.5, 0.5], ["F", "24e", 0.2681, 0, 0]], "relaxed_in": "r²SCAN", "starting_structure": "a guess, made by putting other elements into another crystal's structure, with its cell estimated from like compounds, by learned potentials and a fit to DFT's volumes"}, "ground_state": {"method": "r²SCAN", "program": "dft", "energy_above_hull_meV_per_atom": 0, "band_gap_eV": 0.97, "band_gap_with_spin_orbit_eV": 0.86, "magnetic_order": "ferromagnetic", "kind_of_order_is_decided_in_this_method": false}, "notes_on_the_results": {"notes": ["Both edges belong to the majority spin.", "HSE06 with spin–orbit coupling isn't set up here for magnets. The change that the coupling makes in r²SCAN would leave a gap of 5.17 eV, but what it does to this partly filled shell there needn't hold in HSE06.", "The remaining notes are on the crystal's structure and ground state.", "Its Eu has a moment of about 6 μB, which marks it as trivalent, or nearly so. The real trivalent ion has no moment in its ground state, since its orbital moment, which is left out here, cancels its spin. r²SCAN also puts its one empty majority-spin 4f level at or just above the Fermi level, which closes any real gap or makes it far too narrow.", "The magnetic order is undecided, since the lowest states are too close to rank with confidence.", "A distortion to a lower symmetry strains the crystal by up to 0.4% and shifts atoms by up to 0.03 Å, which is averaged out in the structure that is given."]}, "run_times": {"this_property": ["HSE06 single point with band energies (10 atoms, 3×3×3 k-mesh, bands at 4 k-points, spin-polarised): 23 s on 16 vCPUs (Intel Xeon)."]}}